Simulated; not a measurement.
{"formula": "PbEuBr4", "space_group": "R-3m", "property": "Bader charges", "method": {"name": "r²SCAN+rVV10, with Bader's analysis of the density", "program": "our DFT code", "known_error": "In our tests on over 100 crystals, our DFT code's and VASP's mean charges of an element differed by 0.01 e in the median, and by about 0.3 e at most, in perchlorates, where our DFT code's match a calculation with all the electrons."}, "notes": ["Sites are numbered by element in the order of the structure's list, and are given only where an element's atoms differ by 0.05 e or more.", "A Bader charge is not an oxidation state: in a salt it's usually smaller, and in an alloy it also counts how the atoms share the space.", "Our own script averages the atoms' charges, and gives any maximum of the density on a bond between two like atoms of a non-metal or metalloid to those atoms.", "Electrons between the atoms, as in an electride, count as an atom's unless the density has a maximum there.", "The values leave out spin–orbit coupling.", "The remaining notes are on the crystal's structure and ground state.", "r²SCAN can make the volume of a compound of divalent Eu 5% too small."], "caution": "The crystal's structure or ground state is in some doubt; see the notes after the results.", "values": {"mean_charges_e": {"Pb": 1.19, "Eu": 1.53, "Br": -0.68}, "charges_of_unlike_sites_e": {"Br1": -0.6, "Br2": -0.76, "Br3": -0.6, "Br4": -0.76}, "mean_basin_volumes_Å3": {"Pb": 25.5, "Eu": 21.3, "Br": 40.6}}, "structure": {"cell": {"a": 4.434, "c": 74.494}, "sites": [["Pb", "3a", 0, 0, 0], ["Pb", "3b", 0, 0, 0.5], ["Eu", "6c", 0, 0, 0.0835], ["Br", "6c", 0, 0, 0.1888], ["Br", "6c", 0, 0, 0.2712], ["Br", "6c", 0, 0, 0.3555], ["Br", "6c", 0, 0, 0.4382]], "relaxed_in": "r²SCAN+rVV10", "starting_structure": "a calculated one, made by putting other elements into a structure from the Materials Project or the Crystallography Open Database and relaxing it with the learned potential PET-OMat"}, "ground_state": {"method": "r²SCAN+rVV10", "program": "our DFT code", "energy_above_hull_meV_per_atom": 52, "magnetic_order": "ferromagnetic", "kind_of_order_is_decided_in_this_method": false}, "notes_on_the_results": {"notes": ["The remaining notes are on the crystal's structure and ground state.", "The magnetic order is undecided, since the lowest states are too close to rank with confidence.", "r²SCAN puts europium's filled 4f states too high, which often closes a gap, and then makes its magnetic order unreliable. In that functional the crystal's electrons nearly fill whole bands, so the real one may well be a semiconductor.", "Spin–orbit coupling takes the ground state's density of states at the Fermi level from 0.12 to 0.97 per eV per atom. So large a change may come from a sharp peak, and is then unreliable.", "r²SCAN+rVV10 can choose the wrong magnetic order in a metal."]}, "run_times": {"this_property": ["Our DFT code, r²SCAN+rVV10 single point with Bader charges (12 atoms, 242 k-points, spin-polarised): 1.9 min on 16 vCPUs (Intel Xeon)."]}}